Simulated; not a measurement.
{"formula": "SmCuPCl", "space_group": "R-3m", "property": "band gap", "method": {"name": "HSE06, without phonons or spin–orbit coupling", "program": "our DFT code", "known_error": "In our tests on 80 compounds of Cu or Ag, HSE06 missed the measured gap by 0.35 eV on average, and was usually too narrow."}, "notes": ["Real 4f levels can lie within the gap, and absorb light below it.", "Coordinates of k are in the reciprocal axes of the conventional cell.", "The remaining notes are on the crystal's structure and ground state.", "Sm is calculated as trivalent, with its 4f electrons held in the core, so their moment and levels are left out. Its PAW file is pslibrary's, regenerated with an added f projector that was set by agreement with VASP.", "Sm's empty 4f level may really lie below the conduction band, and narrow the gap. Sm is really divalent in salts such as its diiodide, but is held trivalent here. So this crystal may really lie above a mixture that holds Sm²⁺."], "values": {"band_gap_eV": 1.25, "gap_type": "indirect", "valence_top_at": "Γ", "conduction_bottom_at": "zone-boundary point k = (0.5, 0, 0.5)", "least_direct_gap_eV": 1.84, "least_direct_gap_at": "zone-boundary point k = (0.5, 0, 0.5)"}, "structure": {"cell": {"a": 3.975, "c": 37.156}, "sites": [["Sm", "6c", 0, 0, 0.0827], ["Cu", "6c", 0, 0, 0.3095], ["P", "6c", 0, 0, 0.3736], ["Cl", "6c", 0, 0, 0.2053]], "relaxed_in": "r²SCAN+rVV10", "starting_structure": "a calculated one from the Alexandria database"}, "ground_state": {"method": "r²SCAN+rVV10", "program": "our DFT code", "energy_above_hull_meV_per_atom": 23, "band_gap_eV": 0.77, "magnetic_order_without_4f_moments": "none"}, "run_times": {"this_property": ["Our DFT code, HSE06 single point with band energies (8 atoms, 100 k-points, bands at 2 k-points): 70 s on 16 vCPUs (Intel Xeon).", "Our DFT code, HSE06 single point (8 atoms, 100 k-points): 33 s on 16 vCPUs (Intel Xeon).", "Together these used 27 vCPU-minutes."]}}